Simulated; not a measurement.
{"formula": "La2Ni3Ga5", "space_group": "Ibam", "property": "orbital make-up of the electronic states", "method": {"name": "r²SCAN, with Löwdin's projections of the states", "program": "our DFT code", "known_error": "In our tests on 61 crystals, our DFT code and VASP agreed within 0.05 eV on a centre and 1 point on a share nine times in ten, but another choice of orbitals often changes a share by 10 to 60% of itself, and typically moves a centre by 0.1 eV, or by 0.3 for an early metal's d and 0.7 for a metal's p."}, "notes": ["Our DFT code projects the states on free atoms' orbitals, made orthogonal by Löwdin's method, and our own script averages over energy, so counts and shares are approximate.", "A shell's centre is the mean energy of the middle 80% of its filled states, over all its element's atoms, and its marks are the means around their 10% and 90% points. Its count includes its share of the bonds, so a formally empty shell has one too.", "Energies are from the Fermi level, and states are counted down to −12 eV, or −17 for La 5d, Ga 4s and Ga 4p. A shell may have gaps between its marks, so its centre is a mean and needn't be a level. Weight in a distant band can pull a mark far out, and the centre too.", "Densities of states are of both spins, and are converged to about 5%, except beside narrow peaks and in dips. Those at the Fermi level are averaged over about 0.1 eV, so beside a steep edge they take in its tail.", "The rest of the states lies in shells that aren't named, such as most elements' outer s, or in no orbital, as between the atoms. Most metals' empty p shells aren't projected on, so their neighbours' counts and shares take in part of that weight.", "The d shell of La is wide enough to take in part of the neighbours' states, so its weight in the filled states and at the Fermi level can be too high.", "The f shell of La is empty in the free atom, so its count is mixed in from other states, and its weight in the filled states and at the Fermi level depends much on the projection."], "caution": "The crystal's structure or ground state is in some doubt; see the notes after the results.", "values": {"filled_shells": {"La 5d": {"electrons_per_atom": 2.3, "centre_eV": -2.53, "lower_mark_eV": -6.8, "upper_mark_eV": -0.4}, "La 4f": {"electrons_per_atom": 0.2, "centre_eV": -1.62, "lower_mark_eV": -4.4, "upper_mark_eV": -0.3}, "Ni 3d": {"electrons_per_atom": 8.8, "centre_eV": -1.84, "lower_mark_eV": -2.8, "upper_mark_eV": -1.0}, "Ga 4s": {"electrons_per_atom": 1.1, "centre_eV": -6.44, "lower_mark_eV": -9.1, "upper_mark_eV": -2.6}, "Ga 4p": {"electrons_per_atom": 2.2, "centre_eV": -2.95, "lower_mark_eV": -8.3, "upper_mark_eV": -0.6}}, "states_at_the_fermi_level_per_eV_per_atom": 0.47, "mean_states_per_eV_per_atom_in_ranges_from_the_fermi_level": {"−1.5 to 0 eV": 0.83, "−0.3 to 0 eV": 0.48, "0 to 0.3 eV": 0.49, "0 to 1.5 eV": 0.41}, "shares_at_the_fermi_level_percent": {"Ga 4p": 33, "Ni 3d": 32, "La 5d": 24, "Ga 4s": 3, "La 4f": 3, "the rest": 5}, "states_at_the_fermi_level_per_eV_per_atom_of_its_element": {"La 5d": 0.56, "La 4f": 0.072, "Ni 3d": 0.5, "Ga 4s": 0.032, "Ga 4p": 0.31}}, "structure": {"cell": {"a": 10.138, "b": 12.408, "c": 5.662}, "sites": [["La", "8j", 0.2249, 0.3642, 0], ["Ni", "4a", 0, 0, 0.25], ["Ni", "8j", 0.1017, 0.6389, 0], ["Ga", "4b", 0.5, 0, 0.25], ["Ga", "8g", 0, 0.2189, 0.25], ["Ga", "8j", 0.1563, 0.0961, 0]], "relaxed_in": "r²SCAN", "starting_structure": "a calculated one from the Alexandria database"}, "ground_state": {"method": "r²SCAN", "program": "our DFT code", "energy_above_hull_meV_per_atom": 18, "magnetic_order": "ferromagnetic", "kind_of_order_is_decided_in_this_method": false}, "notes_on_the_results": {"notes": ["Within 1.5 eV of the Fermi level the density of states, per eV and atom and averaged over about 0.1 eV, is highest (2.06) at the lower end of that range. Within 1.5 eV of the Fermi level it is lowest (0.27) at the upper end of that range.", "The remaining notes are on the crystal's structure and ground state.", "The magnetic order is undecided, since the lowest states are too close to rank with confidence. DFT often gives a metal weak moments that the real one lacks, so this one's may not be real."]}, "run_times": {"this_property": ["Our DFT code, r²SCAN single point with density of states (20 atoms, 7×7×7 k-mesh, 13×13×13 k-mesh for the density of states, spin-polarised): 10 min on 16 vCPUs (Intel Xeon)."]}}